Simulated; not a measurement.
{"formula": "CsTlInCl3", "space_group": "C2/m", "property": "relaxed structure and formation energy", "method": {"name": "r²SCAN+rVV10", "program": "our DFT code"}, "notes": ["A learned potential took the relaxation's first steps, and DFT finished it. No distortion of lower symmetry was looked for, except any that an order of spins or orbitals brings, so the crystal may be unstable against one.", "The values with spin–orbit coupling rest on a further run, with no atom moved. All the others leave it out. In our tests on six compounds, our DFT code and VASP differed by 0.01 eV per atom on average in the coupling's effect on the formation energy.", "The hull is built from a list of measured and predicted phases of these elements, in the same method. Most of those were relaxed by a learned potential and then loosely by DFT, which in a few left the potential's cell as it was.", "Without spin–orbit coupling, which lowers free atoms of Tl, Pb, Bi and Po, the cohesive energy is too high.", "A label such as Cl1 counts that element's sites, in the structure's order.", "The formation energy is relative to bcc Cs, hcp Tl, fcc In and Cl₂ molecules.", "Our list of phases has no other structure of this formula, so none was compared.", "Without spin–orbit coupling, the gap in r²SCAN+rVV10 of a halide of Tl or Pb is typically about 10% too narrow."], "structure": {"cell": {"a": 19.189, "b": 4.322, "c": 10.32, "beta": 110.13}, "sites": [["Cs", "4i", 0.1597, 0, 0.0726], ["Tl", "4i", 0.1509, 0, 0.537], ["In", "4i", 0.4939, 0, 0.6617], ["Cl", "4i", 0.0088, 0, 0.1742], ["Cl", "4i", 0.3121, 0, 0.6543], ["Cl", "4i", 0.3522, 0, 0.2105]], "relaxed_in": "r²SCAN+rVV10", "before_relaxation": {"source": "a calculated one from the Alexandria database", "space_group": "C2/m", "cell": {"a": 19.784, "b": 4.754, "c": 10.176, "beta": 110.09}, "sites": [["Cs", "4i", 0.1565, 0, 0.0718], ["Tl", "4i", 0.1565, 0, 0.5374], ["In", "4i", 0.498, 0, 0.6677], ["Cl", "4i", 0.0092, 0, 0.1847], ["Cl", "4i", 0.3146, 0, 0.6526], ["Cl", "4i", 0.3496, 0, 0.2048]]}}, "values": {"formation_energy_eV_per_atom": -1.476, "energy_above_hull_meV_per_atom": 82, "cohesive_energy_eV_per_atom": 3.1, "band_gap_eV": 1.76, "gap_is_direct": false, "least_direct_gap_eV": 2.01, "density_g_per_cm3": 4.62, "volume_Å3_per_atom": 33.48, "magnetic_order": "none", "formation_energy_with_spin_orbit_eV_per_atom": -1.447, "band_gap_with_spin_orbit_eV": 1.68, "least_direct_gap_with_spin_orbit_eV": 1.93, "dimensions_of_bonding": 3, "is_polar": false, "nearest_neighbours_Å": {"In–Cl": 2.76, "Tl–Cl": 2.91, "Cs–Cl": 3.36}, "neighbours": {"Cs": "7 Cl at 3.36 to 3.58 Å", "Tl": "5 Cl (1 at 2.91, 2 at 3.17 and 2 at 3.40 Å) and 2 In at 3.56 Å [1 more Cl at 3.80 Å]", "In": "3 Cl (2 at 2.76 and 1 at 2.79 Å), 1 In at 3.43 Å and 2 Tl at 3.56 Å", "Cl1": "2 In at 2.76 Å (103° apart) and 2 Cs at 3.36 and 3.40 Å", "Cl2": "3 Tl (1 at 2.91 and 2 at 3.17 Å) and 2 Cs at 3.44 Å", "Cl3": "1 In at 2.79 Å, 2 Tl at 3.40 Å and 3 Cs (1 at 3.47 and 2 at 3.58 Å)"}, "lowest_mixture_of_other_formulas": [{"formula": "Cs3InCl6", "space_group": "Pbcm", "share_of_atoms": 0.556, "formation_energy_eV_per_atom": -2.076, "structure_is_by_analogy": true}, {"formula": "TlCl", "space_group": "Pm-3m", "share_of_atoms": 0.333, "formation_energy_eV_per_atom": -1.214, "structure_is_from": "the Materials Project"}, {"formula": "In", "share_of_atoms": 0.111}], "energy_above_that_mixture_meV_per_atom": 82}, "notes_on_the_results": {"notes": ["Through its 5 Cl, Tl shares edges with 4 Tl, and corners with 2 In. Through its 3 Cl, In shares corners with 2 Tl and 2 In (In–Cl–In 103°). That count leaves out Cs.", "No moments survive from a start with parallel spins.", "The band gap is indirect, from a point near k = (1, 0.22, 0) to a point near k = (0, 0.44, 0). The least direct gap lies at a point near k = (0, 0.49, 0). Here k is in the reciprocal axes of the conventional cell."], "on_the_method": {"known_error": "On compounds with a large volume per atom in our tests, it missed measured formation enthalpies by 0.06 eV per atom and volumes by 1.7% on average. Its competing phases and elements may have used any of our builds. Put on one zero, their energies agreed within 0.13 meV per atom in nine of ten, but about one magnetic run in fifty ended in another state."}}, "run_times": {"relaxation_and_ground_state": ["The learned potential PET-MAD, first guess at the structure, which DFT may not use (12 atoms): 20 s on 4 vCPUs (Intel Xeon).", "Our DFT code, r²SCAN+rVV10 single point, 2 runs (12 atoms): 8 s (20 k-points) and 17 s (24 k-points, spin-polarised) on 4 vCPUs (Intel Xeon).", "Our DFT code, r²SCAN+rVV10 relaxation, 2 runs (12 atoms): 12 s (108 k-points, 2 steps) and 14 s (24 k-points, 8 steps) on 16 vCPUs (Intel Xeon).", "Our DFT code, r²SCAN+rVV10 single point with band energies, 3 runs (12 atoms, 24 k-points): from 7 s (bands at 37 k-points) to 10 s (bands at 34 k-points) on 16 vCPUs (Intel Xeon), summing to 27 s.", "Our DFT code, r²SCAN+rVV10+SOC single point with band energies (12 atoms, 20 k-points, bands at 13 k-points): 14 s on 16 vCPUs (Intel Xeon).", "Together these used 21 vCPU-minutes."]}}